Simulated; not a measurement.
{"formula": "Sr3CaMn2O5S2", "space_group": "I-4m2", "property": "refractive index and optical absorption", "method": {"name": "r²SCAN by independent particles, moved to HSE06's gap, without excitons, local fields, phonons or spin–orbit coupling", "program": "dft", "known_error": "We have no test on magnets, and in our tests on 54 other crystals with direct gaps over 1.2 eV, it missed the refractive index measured below the gap by 3% on average."}, "notes": ["The onsets share the error of HSE06's gap. In our tests on 44 magnetic insulators of 3d metals, HSE06 missed the measured gap, mostly an edge of absorption, by 0.7 eV on average, and was usually too wide.", "The remaining notes are on the crystal's structure and ground state.", "r²SCAN can choose the wrong magnetic order, or give one to a crystal that really has none."], "caution": "Some of these results are doubtful; see the notes after them.", "values": {"refractive_index_at_long_wavelengths": 2.07, "electronic_permittivity": 4.3, "refractive_index_at_589_nm": 2.14, "birefringence_at_long_wavelengths": 0.004, "birefringence_at_589_nm": 0.008, "abbe_number": 21, "onset_of_direct_absorption_at_1_per_μm_eV": 3.43, "onset_above_band_gap_eV": 0.56, "onset_of_direct_absorption_at_10_per_μm_eV": 4.62, "direct_absorption_at_589_nm_per_μm": 0, "efficiency_of_an_ideal_solar_cell_0.5_μm_thick_by_direct_absorption_percent": 1.7}, "structure": {"cell": {"a": 3.836, "c": 29.245}, "sites": [["Sr", "2a", 0, 0, 0], ["Sr", "4e", 0, 0, 0.1315], ["Ca", "2c", 0, 0.5, 0.25], ["Mn", "4e", 0, 0, 0.4326], ["O", "2b", 0, 0, 0.5], ["O", "4f", 0, 0.5, 0.0751], ["O", "4f", 0, 0.5, 0.575], ["S", "4e", 0, 0, 0.3148]], "relaxed_in": "r²SCAN", "starting_structure": "a calculated one from the Alexandria database"}, "ground_state": {"method": "r²SCAN", "program": "dft", "energy_above_hull_meV_per_atom": 92, "magnetic_order": "antiferromagnetic"}, "notes_on_the_results": {"notes": ["Every transition is moved up by 1.80 eV, which makes the least direct gap 2.90 eV, as in HSE06. The band gap in HSE06 is 2.87 eV, and without phonons nothing is absorbed between the two.", "The transition across r²SCAN's least direct gap is forbidden or nearly so: its Kane energy 2|p|²/m is under 0.01 eV. The first transition at that point whose mean Kane energy is 1 eV or more lies 1.84 eV higher.", "Direct absorption that is under 1 per μm, but can still matter in a thick piece, begins at the least direct gap of 2.90 eV.", "Some polarisation reaches 1 per μm at 3.42 eV, and at 4.42 eV all of them do, a spread of 1.00 eV. By axis, it is first reached at 3.42 eV across c and 4.42 eV along c.", "Up to 10 eV, the mean ε₂, smoothed by 0.1 eV, has peaks of 3.4 at 4.8 eV and 6.1 at 7.5 eV.", "Sunlight (AM1.5G) offers 2.6 mA/cm² above the band gap of 2.87 eV, of which a film 500 nm thick on a mirror, with no reflection at its front, absorbs 0.7. With only the radiative loss of a perfect absorber with that gap, a film's efficiency would be 1.7%. That is as uncertain as the absorption near the edge.", "The shift exceeds the gap that it corrects, so the strength of the absorption near the edge is uncertain. Where that absorption is strong, the index is uncertain too, even at long wavelengths. In a magnet one shift for all transitions is crude, and those within an ion's own shell, which colour many such crystals, are missing.", "The remaining notes are on the crystal's structure and ground state.", "Against the structure on which the magnetic orders were first compared, the lowest one's relaxation strains the crystal by up to 2.5%.", "Without a U, the gap in r²SCAN of a compound with moments on an open d shell can be several times too narrow."]}, "run_times": {"this_property": ["HSE06 single point with band energies (26 atoms, 20 k-points, bands at 6 k-points, spin-polarised): 87 s on 16 vCPUs (AMD EPYC).", "r²SCAN single point with independent-particle optics (26 atoms, 96 k-points, 48-point k-mesh for the optics, 260 bands, k·p interpolation between the k-points, spin-polarised): 2.5 min on 16 vCPUs (AMD EPYC).", "r²SCAN single point with independent-particle optics (26 atoms, 96 k-points, 1 k-point for the optics, 95 empty bands, spin-polarised): 68 s on 16 vCPUs (AMD EPYC).", "Together these used 81 vCPU-minutes."]}}